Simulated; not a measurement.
{"formula": "YMg11Au", "space_group": "C2/m", "property": "relaxed structure and formation energy", "method": {"name": "r²SCAN", "program": "dft", "known_error": "On alloys and other crystals with few anions or none in our tests, it missed measured formation enthalpies by 0.05 eV per atom and volumes by 1.5% on average. Its competing phases and elements may have used any of our builds. Put on one zero, their energies agreed within 0.13 meV per atom in nine of ten, but about one magnetic run in fifty ended in another state."}, "notes": ["A learned potential took the relaxation's first steps, and DFT finished it. No distortion of lower symmetry was looked for, except any that an order of spins or orbitals brings, so the crystal may be unstable against one.", "The values with spin–orbit coupling rest on a further run, with no atom moved. All the others leave it out.", "The hull is built from a list of measured and predicted phases of these elements, in the same method. Most of those were relaxed by a learned potential and then loosely by DFT, which in a few left the potential's cell as it was.", "In our tests the cohesive energies of 22 transition metals missed by 0.4 eV per atom on average, and a compound carries its elements' errors in proportion.", "The states at the Fermi level are averaged over about 0.1 eV.", "A label such as Mg1 counts that element's sites, in the structure's order.", "The formation energy is relative to hcp Y (ferromagnetic in r²SCAN, unlike the real metal; the moments lower that metal by about 40 meV per Y atom), hcp Mg and fcc Au.", "Our list of phases has no other structure of this formula, so none was compared."], "values": {"formation_energy_eV_per_atom": -0.149, "energy_above_hull_meV_per_atom": 26, "cohesive_energy_eV_per_atom": 2.18, "band_gap_eV": 0.0, "states_at_fermi_level_per_eV_per_atom": 0.36, "unenhanced_sommerfeld_coefficient_mJ_per_K2_per_mol_of_atoms": 0.86, "density_g_per_cm3": 3.16, "volume_Å3_per_atom": 22.35, "magnetic_order": "none", "formation_energy_with_spin_orbit_eV_per_atom": -0.153, "band_gap_with_spin_orbit_eV": 0.0, "states_at_fermi_level_with_spin_orbit_per_eV_per_atom": 0.36, "dimensions_of_bonding": 3, "is_polar": false, "nearest_neighbours_Å": {"Mg–Au": 2.83, "Mg–Mg": 2.86, "Y–Mg": 3.52}, "neighbours": {"Y": "18 Mg at 3.52 to 3.86 Å and 2 Au at 3.85 Å", "Mg1": "2 Au at 2.86 Å, 8 Mg (4 at 2.92 and 4 at 3.01 Å) and 2 Y at 3.80 Å [icosahedron]", "Mg2": "10 Mg at 2.86 to 3.17 Å and 2 Y at 3.86 Å [icosahedron]", "Mg3": "1 Au at 2.83 Å, 9 Mg at 2.92 to 3.40 Å and 2 Y at 3.54 and 3.58 Å [distorted icosahedron]", "Mg4": "1 Au at 3.00 Å, 12 Mg at 3.01 to 3.66 Å and 1 Y at 3.52 Å", "Au": "10 Mg (4 at 2.83, 2 at 2.86 and 4 at 3.00 Å) and 2 Y at 3.85 Å [icosahedron]"}, "lowest_mixture_of_other_formulas": [{"formula": "Mg", "share_of_atoms": 0.6}, {"formula": "Y5Mg16Au5", "space_group": "Cmcm", "share_of_atoms": 0.4, "formation_energy_eV_per_atom": -0.437, "structure_is_by_analogy": true}], "energy_above_that_mixture_meV_per_atom": 26}, "structure": {"cell": {"a": 5.712, "b": 14.323, "c": 7.604, "beta": 110.92}, "sites": [["Y", "2a", 0, 0, 0], ["Mg", "2c", 0, 0, 0.5], ["Mg", "4e", 0.25, 0.25, 0], ["Mg", "8j", 0.0988, 0.3972, 0.2162], ["Mg", "8j", 0.1848, 0.1703, 0.3573], ["Au", "2d", 0, 0.5, 0.5]], "relaxed_in": "r²SCAN", "before_relaxation": {"source": "a calculated one from the Alexandria database", "space_group": "C2/m", "cell": {"a": 5.741, "b": 14.346, "c": 7.655, "beta": 110.84}, "sites": [["Y", "2a", 0, 0, 0], ["Mg", "2c", 0, 0, 0.5], ["Mg", "4e", 0.25, 0.25, 0], ["Mg", "8j", 0.0985, 0.3968, 0.215], ["Mg", "8j", 0.1842, 0.1712, 0.3569], ["Au", "2d", 0, 0.5, 0.5]]}}, "notes_on_the_results": {"notes": ["No lower state came from starting with parallel or opposed spins."]}, "run_times": {"relaxation_and_ground_state": ["The learned potential PET-MAD, first guess at the structure, which DFT may not use (13 atoms): 11 s on 4 vCPUs (AMD EPYC).", "r²SCAN single point, 4 runs (13 atoms): from 15 s (120 k-points, light settings) to 19 s (144 k-points, light settings) on 4 vCPUs (AMD EPYC), summing to 71 s.", "r²SCAN single point, 8 runs: from 7 s (13 atoms, 160 k-points, light settings) to 30 s (26 atoms, 72 k-points, spin-polarised, light settings) on 16 vCPUs, summing to 2.3 min.", "r²SCAN relaxation (13 atoms, 160 k-points, 5 steps): 15 s on 16 vCPUs (AMD EPYC).", "r²SCAN single point with band energies (13 atoms, 192 k-points, bands at 243 k-points): 22 s on 16 vCPUs (AMD EPYC).", "r²SCAN single point with density of states (13 atoms, 80 k-points, 640-point k-mesh for the density of states): 18 s on 16 vCPUs (AMD EPYC).", "r²SCAN+SOC single point with density of states (13 atoms, 80 k-points, 640-point k-mesh for the density of states): 25 s on 16 vCPUs (AMD EPYC).", "Together these used 64 vCPU-minutes."]}}